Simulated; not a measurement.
{"formula": "BaZn3As3", "space_group": "Pm-3n", "property": "electric field gradients and quadrupole couplings", "method": {"name": "r²SCAN", "program": "dft", "known_error": "In our tests on 74 crystals, 83 quadrupole couplings of various elements lay typically 10% from the measured ones, and within 25% four times in five, though small ones can be far off."}, "notes": ["The gradients are for atoms at rest. Vzz is the tensor's principal value of largest size. A coupling is the size of eQVzz/h, for the isotope's tabulated quadrupole moment Q (Stone, IAEA, INDC(NDS)-0833, 2021)."], "caution": "Some of these results are doubtful; see the notes after them.", "values": {"sites": {"Ba": {"Vzz_1e21_V_per_m2": 0.0}, "Zn": {"Vzz_1e21_V_per_m2": -3.07, "asymmetry": 0.0, "isotope": "67Zn", "quadrupole_coupling_size_MHz": 9.06, "highest_NQR_line_MHz": 2.72}, "As": {"Vzz_1e21_V_per_m2": 10.5, "asymmetry": 0.0, "Vzz_axis": "along ⟨100⟩", "isotope": "75As", "quadrupole_coupling_size_MHz": 79.3, "highest_NQR_line_MHz": 39.6}}}, "structure": {"cell": {"a": 6.935}, "sites": [["Ba", "2a", 0, 0, 0], ["Zn", "6c", 0.25, 0, 0.5], ["As", "6d", 0.25, 0.5, 0]], "relaxed_in": "r²SCAN", "starting_structure": "a calculated one from the Alexandria database"}, "ground_state": {"method": "r²SCAN", "program": "dft", "energy_above_hull_meV_per_atom": 58, "magnetic_order": "none"}, "notes_on_the_results": {"notes": ["Among the atoms of As, Vzz lies along 3 different directions.", "By Löwdin's projections, As's p orbital along the axis of Vzz holds 1.35 electrons, and the two across it 1.53 each on average. These counts move charge from anions to cations, so they compare only between sites with like neighbours, and to about 0.03 electron. In our tests an imbalance of under 0.2 electron followed the gradient poorly.", "At Zn, a coarser mesh of k-points may change the gradient by up to a quarter, or by 0.04 × 10²¹ V/m² where it is small."]}, "run_times": {"this_property": ["r²SCAN single point with electric field gradients (14 atoms, 9×9×9 k-mesh): 14 s on 16 vCPUs (Intel Xeon).", "r²SCAN single point with electric field gradients (14 atoms, 256 k-points): 23 s on 4 vCPUs (Intel Xeon).", "r²SCAN single point (14 atoms, 256 k-points): 37 s on 4 vCPUs (Intel Xeon).", "Together these used 7.7 vCPU-minutes."]}}